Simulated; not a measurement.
{"formula": "Ba3Sr4O7", "space_group": "Immm", "property": "point defect", "of": {"defect": "Sr on Ba's site", "site": ["Ba", "2a", 0, 0, 0]}, "method": {"name": "r²SCAN supercell at one k-point, searched from several starting structures in PBEsol, corrected for its size, and set against HSE06's band edges", "program": "VASP 6.6.1, with our DFT code for the band edges and the permittivity, and pydefect 0.10.1 for the correction", "known_error": "This sort of defect wasn't checked systematically, but donors' levels deeper than 0.1 eV were 0.4 eV from measured ones on average, and anion vacancies' 0.6 eV; formation energies were 0.5 eV off for Schottky and Frenkel pairs, nearly all in halides, and a like calculation of neutral oxygen vacancies was 0.8 eV off."}, "notes": ["O₂ is taken as no richer than at 1000 K and 1 bar, and all else is at 0 K.", "An electron that might trap itself beside it wasn't sought. Only the nearest neighbours are listed, so longer bonds may be left out. HSE06 often makes so wide a gap too narrow, by a few tenths of an eV or, in the widest, by over 2 eV, so levels may lie further from one edge or both than is given, and one just inside the true gap may be missed. The edges' error also passes into the formation energies of charged states, and of those with a shallow or localised carrier.", "The remaining notes are on the crystal's structure and ground state.", "The gap in r²SCAN is typically 20 to 30% too narrow, by our tests."], "caution": "Some of these results are doubtful; see the notes after them.", "values": {"host_band_gap_eV": 3.86, "stable_charges": [0], "transition_levels": [], "formation_energy_with_fermi_level_at_valence_band_top_eV": {"0": -0.35}, "formation_energy_with_fermi_level_in_mid_gap_eV": -0.35, "growth_for_these_energies": {"favours_the_defect": "most", "chemical_potentials_from_elements_at_0_K_eV": {"Sr": -0.43, "Ba": 0.0}, "in_equilibrium_with": ["the phases into which the crystal would decompose, in its place", "solid BaO from the Materials Project", "solid SrO from the Materials Project"]}}, "structure": {"cell": {"a": 3.763, "b": 5.336, "c": 26.466}, "sites": [["Ba", "2a", 0, 0, 0], ["Ba", "4i", 0, 0, 0.1451], ["Sr", "4i", 0, 0, 0.2852], ["Sr", "4i", 0, 0, 0.4282], ["O", "2d", 0.5, 0, 0.5], ["O", "4j", 0.5, 0, 0.0735], ["O", "4j", 0.5, 0, 0.2221], ["O", "4j", 0.5, 0, 0.3597]], "relaxed_in": "r²SCAN", "starting_structure": "a calculated one from the Materials Project"}, "ground_state": {"method": "r²SCAN", "program": "our DFT code", "energy_above_hull_meV_per_atom": 36, "magnetic_order": "none"}, "notes_on_the_results": {"notes": ["Its formation energy is below zero at every Fermi level, so either the crystal takes up this defect in bulk, or a competing phase that would limit it isn't listed.", "Charges from +2 to −2 were calculated, in a supercell of 84 atoms whose images lie 11.3 Å apart. There, at one mean-value k-point, away from Γ, VASP relaxed 16 defect structures with PBEsol, and then, with r²SCAN, the best at each charge that the defect held. A relaxation stops, often at its first step in the second functional, once it is predicted to gain under 4 meV more in the first or 8 meV in the second, and that gain is counted. One that runs out of steps may have up to 50 meV left. The size correction (after Kumagai and Oba) uses a static permittivity of 28 to 43 by axis. Of two sites it is on the one that is lowest at a charge of 0, by 0.05 eV in PBEsol. Its other charges were started only there, and on another site its levels may differ.", "Aligned by the mean electrostatic potential, HSE06's valence-band top lies 0.75 eV below r²SCAN's, and its conduction-band bottom 0.33 eV above r²SCAN's, whose gap is 2.78 eV with the supercell's settings. Unless it is said below, a deep level stays put while those edges move, so its depth changes by that edge's shift.", "At a charge of 0, it has 6 O at 2.57 to 2.60 Å, where Ba had 6 O at 2.67 to 2.71 Å. At a charge of +1 the defect has the localised hole. It is shared by two O, which close from 5.34 to 5.21 Å and hold 35% of its orbital each.", "These energies put the crystal 36 meV per atom above its competing phases of other formulas, so it is taken as level with them, which narrows the chemical potentials' range or fixes them.", "The following capture's numbers are only for information, and aren't settled, since the energy of one of its two charges isn't. At a charge of +1 the defect can capture an electron from the conduction-band bottom, which frees 3.43 eV. The atoms then move, by 1.9 amu^½ Å in mass-weighted distance, and give 0.66 eV to phonons, so the emission peaks at 2.76 eV. Of that relaxation, 0.40 eV is the correction for the cell's size, mostly for the ions' polarisation beyond it. The motion and its forces are only those within the cell. By the forces that set off that motion, the phonons' mean energy is 43 meV, and so the Huang–Rhys factor is 15. That makes the band 0.40 eV wide at half its height in the cold, and 0.48 eV at 300 K. The two states' parabolas cross 2.9 eV up, which is the classical barrier to capture without light. Any error in HSE06's gap passes into these energies.", "A hole traps itself beside it by 0.43 eV, and in the perfect crystal by 0.36 eV, so the defect hardly binds it, and the energy and levels at a charge of +1 aren't counted.", "These numbers aren't settled, and are only for information. With the Fermi level at the valence-band top, the formation energy came out at −0.79 eV at a charge of +1. A localised carrier's energy is from an orbital of the distorted cell without it, and moves with its band edge from r²SCAN to HSE06. Counted from the valence-band top, the runs put the level (+1/0) at 0.43 eV."]}, "run_times": {"this_property": ["Our DFT code, r²SCAN single point (14 atoms, 48 k-points): 7 s on 4 vCPUs (Intel Xeon 6975P-C).", "Our DFT code, HSE06 single point with band energies (14 atoms, 49 k-points, bands at 3 k-points): 86 s on 16 vCPUs (AMD EPYC).", "Our DFT code, r²SCAN single point with band energies (14 atoms, 120 k-points, bands at 4 k-points): 12 s on 4 vCPUs (Intel Xeon 6975P-C).", "Our DFT code, r²SCAN DFPT Γ-point phonons, permittivity and Born charges with their ground state (14 atoms, 49 k-points, further k-points of its own for the field's response): 91 s on 4 vCPUs (Intel Xeon 6975P-C).", "pydefect, finite-size charge corrections, 19 runs: 2 to 7 s each on 4 vCPUs, summing to 58 s.", "Its runs, timed or not, include those on the perfect crystal, and any on an element, but not those behind its hull of competing phases."]}}